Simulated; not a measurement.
{"formula": "Cs2SnP2Se6", "space_group": "P2_1/c", "property": "the band gap in the modified Becke–Johnson potential, a semilocal stand-in for a hybrid", "method": {"name": "the mBJ potential, starting from the crystal as relaxed in r²SCAN+rVV10", "program": "VASP 6.6.1", "run_in": "mBJ", "in_general": "Tran and Blaha's potential (2009) is made for gaps. It is self-consistent on the ground state's structure and magnetic order, without spin–orbit coupling. In our tests against measured gaps, it erred by 0.2 eV without bias for 29 common s–p semiconductors, where r²SCAN was 0.55 too low. mBJ averaged 0.7 too low for wide-gap insulators, 0.4 for empty d shells and 1.3 for copper(I). Open d shells can be far off. VASP gives the potential and its levels, and our own scripts find the band edges.", "caveats": ["The authors of mBJ fitted its two parameters to the measured band gaps of 23 solids, and this crystal may have been among them."]}, "structure": {"cell": {"a": 10.08, "b": 12.77, "c": 11.274, "beta": 94.26}, "sites": [["Cs", "4e", 0.1093, 0.1628, 0.1012], ["Cs", "4e", 0.3426, 0.6549, 0.8418], ["Sn", "4e", 0.2871, 0.0254, 0.7242], ["P", "4e", 0.0165, 0.0408, 0.4125], ["P", "4e", 0.4684, 0.5797, 0.4648], ["Se", "4e", -0.0038, 0.582, 0.7743], ["Se", "4e", 0.1532, 0.65, 0.1138], ["Se", "4e", 0.2073, 0.1163, 0.4279], ["Se", "4e", 0.2484, 0.564, 0.4421], ["Se", "4e", 0.4621, 0.1976, 0.91], ["Se", "4e", 0.4559, 0.0946, 0.2106]], "relaxed_in": "r²SCAN+rVV10", "starting_structure": "a measured one from the Crystallography Open Database"}, "values": {"band_gap_in_mBJ_in_eV": 2.43, "excess_of_the_least_direct_gap_over_the_band_gap_in_mBJ_in_eV": 0}, "notes_on_the_results": {"notes": ["Band gap in mBJ, by VASP, on the structure that r²SCAN+rVV10 gave: 2.43 eV, direct, at Γ.", "The potential's strength c, which follows from the cell's mean of |∇ρ|/ρ, is 1.26. Becke and Johnson's own potential has c = 1.", "Band gap in r²SCAN+rVV10 itself, by our DFT code in the ground state: 2.21 eV, direct, at Γ."]}, "run_times": {"this_calculation": ["VASP, mBJ ground state and band-edge search (44 atoms, 8 k-points): 25 min on 16 vCPUs (Intel Xeon)."]}}